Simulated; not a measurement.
{"formula": "Na2Mg(SO4)2·4H2O", "space_group": "P2_1/c", "property": "electric field gradients and quadrupole couplings", "method": {"name": "r²SCAN", "program": "dft", "known_error": "In our tests on 74 crystals, 83 quadrupole couplings of various elements lay typically 10% from the measured ones, and within 25% four times in five, though small ones can be far off."}, "notes": ["The gradients are for atoms at rest. Vzz is the tensor's principal value of largest size. A coupling is the size of eQVzz/h, for the isotope's tabulated quadrupole moment Q (Stone, IAEA, INDC(NDS)-0833, 2021). A site's number counts its element's sites in the structure's order.", "Our tests had no ²H. Where water or a CH₃, NH₃ or NH₄ group turns, a measured coupling is an average, and can be far smaller.", "The remaining notes are on the crystal's structure and ground state.", "The gap in r²SCAN is typically 20 to 30% too narrow, by our tests."], "caution": "Some of these results are doubtful; see the notes after them.", "structure": {"cell": {"a": 5.451, "b": 8.244, "c": 11.077, "beta": 100.17}, "sites": [["Na", "4e", 0.1218, 0.0741, 0.364], ["Mg", "2a", 0, 0, 0], ["H", "4e", 0.2211, 0.6368, 0.3412], ["H", "4e", 0.2322, 0.0527, 0.8175], ["H", "4e", 0.2368, 0.723, 0.0127], ["H", "4e", 0.3294, 0.6997, 0.6381], ["S", "4e", 0.3777, 0.2101, 0.6364], ["O", "4e", 0.1236, 0.5358, 0.3364], ["O", "4e", 0.1789, 0.7116, 0.5758], ["O", "4e", 0.2165, 0.0779, 0.5805], ["O", "4e", 0.3116, 0.1357, 0.0706], ["O", "4e", 0.3566, 0.2284, 0.7684], ["O", "4e", 0.356, 0.6734, 0.8687]], "relaxed_in": "r²SCAN", "starting_structure": "a measured one from the Crystallography Open Database"}, "values": {"sites": {"Na": {"Vzz_1e21_V_per_m2": -0.65, "asymmetry": 0.23, "Vzz_axis": "at 16° to its shortest bond (to O)", "isotope": "23Na", "quadrupole_coupling_size_MHz": 1.65, "highest_NQR_line_MHz": 0.83}, "Mg": {"Vzz_1e21_V_per_m2": -0.65, "asymmetry": 0.25, "isotope": "25Mg", "quadrupole_coupling_size_MHz": 3.14, "highest_NQR_line_MHz": 0.929}, "H1": {"Vzz_1e21_V_per_m2": 3.25, "asymmetry": 0.12, "isotope": "2H", "quadrupole_coupling_size_MHz": 0.225, "highest_NQR_line_MHz": 0.175}, "H2": {"Vzz_1e21_V_per_m2": 3.22, "asymmetry": 0.11, "isotope": "2H", "quadrupole_coupling_size_MHz": 0.222, "highest_NQR_line_MHz": 0.173}, "H3": {"Vzz_1e21_V_per_m2": 3.56, "asymmetry": 0.13, "isotope": "2H", "quadrupole_coupling_size_MHz": 0.246, "highest_NQR_line_MHz": 0.193}, "H4": {"Vzz_1e21_V_per_m2": 3.53, "asymmetry": 0.11, "isotope": "2H", "quadrupole_coupling_size_MHz": 0.244, "highest_NQR_line_MHz": 0.19}, "S": {"Vzz_1e21_V_per_m2": -1.0, "asymmetry": 0.48, "isotope": "33S", "quadrupole_coupling_size_MHz": 1.67, "highest_NQR_line_MHz": 0.867}, "O1": {"Vzz_1e21_V_per_m2": -12.1, "asymmetry": 0.89, "isotope": "17O", "quadrupole_coupling_size_MHz": 7.5, "highest_NQR_line_MHz": 2.02}, "O2": {"Vzz_1e21_V_per_m2": -13.5, "asymmetry": 0.75, "isotope": "17O", "quadrupole_coupling_size_MHz": 8.33, "highest_NQR_line_MHz": 2.3}, "O3": {"Vzz_1e21_V_per_m2": 13.1, "asymmetry": 0.06, "isotope": "17O", "quadrupole_coupling_size_MHz": 8.11, "highest_NQR_line_MHz": 2.43}, "O4": {"Vzz_1e21_V_per_m2": 13.8, "asymmetry": 0.03, "isotope": "17O", "quadrupole_coupling_size_MHz": 8.53, "highest_NQR_line_MHz": 2.56}, "O5": {"Vzz_1e21_V_per_m2": 13.5, "asymmetry": 0.02, "isotope": "17O", "quadrupole_coupling_size_MHz": 8.35, "highest_NQR_line_MHz": 2.5}, "O6": {"Vzz_1e21_V_per_m2": 13.5, "asymmetry": 0.08, "isotope": "17O", "quadrupole_coupling_size_MHz": 8.34, "highest_NQR_line_MHz": 2.5}}}, "ground_state": {"method": "r²SCAN", "program": "dft", "energy_above_hull_meV_per_atom": 0, "magnetic_order": "none"}, "notes_on_the_results": {"notes": ["Where the asymmetry is near 1, Vzz's sign and axis say little."]}, "run_times": {"this_property": ["r²SCAN single point with electric field gradients (50 atoms, 84 k-points): 16 s on 16 vCPUs (AMD EPYC)."]}}